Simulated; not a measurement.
{"formula": "Rb2Pu2HfSe6", "space_group": "C2/m", "property": "band gap", "method": {"name": "HSE06, without phonons or spin–orbit coupling", "program": "dft", "known_error": "We have no test on such magnets, and in our tests on four magnetic dioxides of actinides HSE06 missed the measured gap by 0.3 eV on average."}, "notes": ["The least direct gap is taken within one spin.", "Spin–orbit coupling, which is left out, splits a partly filled f shell, and may change this gap markedly.", "Coordinates of k are in the reciprocal axes of the conventional cell.", "The remaining notes are on the crystal's structure and ground state.", "A partly filled 5f shell has several states in r²SCAN, and a calculation can end in one that is up to 0.1 eV per atom above the lowest, with another gap and another ranking of the magnetic orders.", "r²SCAN puts the filled 5f levels of plutonium too high and the empty ones too low, so the real gap may be much wider than r²SCAN's.", "r²SCAN+rVV10 can choose the wrong magnetic order, or give one to a crystal that really has none."], "caution": "The crystal's structure or ground state is in some doubt; see the notes after the results.", "values": {"band_gap_eV": 1.61, "gap_type": "indirect", "valence_top_at": "Γ", "conduction_bottom_at": "zone-boundary point k = (0, 1, 0)", "least_direct_gap_eV": 2.15, "least_direct_gap_at": "Γ", "band_gap_with_spin_orbit_eV": null}, "structure": {"cell": {"a": 7.228, "b": 12.284, "c": 8.369, "beta": 107.25}, "sites": [["Rb", "4g", 0, 0.1726, 0], ["Pu", "4h", 0, 0.3332, 0.5], ["Hf", "2c", 0, 0, 0.5], ["Se", "4i", 0.2419, 0, 0.3087], ["Se", "8j", 0.223, 0.1546, 0.6933]], "relaxed_in": "r²SCAN+rVV10", "starting_structure": "a calculated one from the Alexandria database"}, "ground_state": {"method": "r²SCAN+rVV10", "program": "dft", "energy_above_hull_meV_per_atom": 9, "band_gap_eV": 0.56, "band_gap_with_spin_orbit_eV": 0.55, "magnetic_order": "ferromagnetic", "kind_of_order_is_decided_in_this_method": false}, "notes_on_the_results": {"notes": ["Both edges belong to the majority spin.", "HSE06 with spin–orbit coupling isn't set up here for magnets. The change that the coupling makes in r²SCAN+rVV10 would leave a gap of 1.60 eV, but what it does to this partly filled shell there needn't hold in HSE06.", "The remaining notes are on the crystal's structure and ground state.", "The ground state's moments on plutonium are the spins alone, without the orbital moments that spin–orbit coupling brings. The real moments on plutonium, and their order, may be quite different, or they may vanish.", "The magnetic order is undecided, since the lowest states are too close to rank with confidence."]}, "run_times": {"this_property": ["HSE06 single point with band energies, 2 runs (11 atoms, 3×3×3 k-mesh, bands at 6 k-points, spin-polarised): 7.3 to 11 min each on 16 vCPUs (Intel Xeon).", "PBEsol+U single point, 2 runs (11 atoms, 8 k-points, spin-polarised): 19 to 45 s each on 4 vCPUs (Intel Xeon).", "PBEsol+U search for the lowest filling of the orbitals (11 atoms, 8 k-points, spin-polarised, light settings): 3.5 min on 4 vCPUs (Intel Xeon).", "Together these used 5.3 vCPU-hours."]}}